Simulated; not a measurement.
{"formula": "Rb2CeO3", "space_group": "C2/m", "property": "relaxed structure and formation energy", "method": {"name": "r²SCAN", "program": "dft", "known_error": "On oxides and halides in our tests, it missed measured formation enthalpies by 0.07 eV per atom and volumes by 1% on average. Its competing phases and elements may have used any of our builds. Put on one zero, their energies agreed within 0.13 meV per atom in nine of ten, but about one magnetic run in fifty ended in another state."}, "notes": ["A learned potential took the relaxation's first steps, and DFT finished it. No distortion of lower symmetry was looked for, except any that an order of spins or orbitals brings, so the crystal may be unstable against one.", "The hull is built from a list of measured and predicted phases of these elements, in the same method. Most of those were relaxed by a learned potential and then loosely by DFT, which in a few left the potential's cell as it was.", "A label such as Rb1 counts that element's sites, in the structure's order.", "The formation energy is relative to bcc Rb, fcc Ce and O₂ molecules.", "The relaxed crystal is itself among the listed phases, one from the Materials Project.", "The gap in r²SCAN is typically 20 to 30% too narrow, by our tests."], "structure": {"cell": {"a": 6.376, "b": 10.998, "c": 6.913, "beta": 108.3}, "sites": [["Rb", "2a", 0, 0, 0], ["Rb", "2d", 0, 0.5, 0.5], ["Rb", "4g", 0, 0.3446, 0], ["Ce", "4h", 0, 0.1671, 0.5], ["O", "4i", 0.1664, 0, 0.6838], ["O", "8j", 0.2354, 0.1993, 0.3127]], "relaxed_in": "r²SCAN", "before_relaxation": {"source": "a calculated one from the Materials Project", "space_group": "C2/m", "cell": {"a": 6.374, "b": 11, "c": 6.908, "beta": 108.21}, "sites": [["Rb", "2a", 0, 0, 0], ["Rb", "2d", 0, 0.5, 0.5], ["Rb", "4g", 0, 0.3444, 0], ["Ce", "4h", 0, 0.1671, 0.5], ["O", "4i", 0.1661, 0, 0.6837], ["O", "8j", 0.2364, 0.1993, 0.3129]]}}, "values": {"formation_energy_eV_per_atom": -2.564, "energy_above_hull_meV_per_atom": 0, "cohesive_energy_eV_per_atom": 4.9, "band_gap_eV": 2.49, "gap_is_direct": true, "least_direct_gap_eV": 2.49, "density_g_per_cm3": 5.18, "volume_Å3_per_atom": 19.18, "magnetic_order": "none", "dimensions_of_bonding": 3, "is_polar": false, "nearest_neighbours_Å": {"Ce–O": 2.3, "Rb–O": 2.71}, "neighbours": {"Rb1": "6 O (2 at 2.71 and 4 at 3.11 Å, the nearest two 180° apart)", "Rb2": "6 O (2 at 2.80 and 4 at 2.82 Å) [RbO₆ octahedron, angles 77 to 103°]", "Rb3": "6 O (2 at 2.73, 2 at 3.05 and 2 at 3.17 Å)", "Ce": "6 O at 2.30 Å [CeO₆ octahedron, angles 74 to 101°]", "O1": "2 Ce at 2.30 Å (106° apart) and 4 Rb (1 at 2.71, 1 at 2.80 and 2 at 3.05 Å)", "O2": "2 Ce at 2.30 Å (106° apart) and 4 Rb at 2.73 to 3.17 Å"}, "shortest_distances_of_other_pairs_Å": {"Rb–Rb": 3.42, "Rb–Ce": 3.66, "Ce–Ce": 3.67}, "lowest_mixture_of_other_formulas": [{"formula": "Rb4CeO4", "space_group": "P-1", "share_of_atoms": 0.75, "formation_energy_eV_per_atom": -2.072, "structure_is_by_analogy": true}, {"formula": "CeO2", "space_group": "Fm-3m", "share_of_atoms": 0.25, "formation_energy_eV_per_atom": -3.718, "structure_is_from": "the Materials Project"}], "energy_above_that_mixture_meV_per_atom": -80}, "measured": ["Measured on Rb2CeO3 (high-temperature, α-NaFeO2 type, R-3m): density 4.94 g/cm³ (powder)."], "notes_on_the_results": {"notes": ["Through its 6 O, Ce shares edges with 3 Ce. That count leaves out Rb.", "Only estimates put some other structures of this formula higher, so one may still be lower. They rest partly on a stored DFT result in the DFT code's r²SCAN+rVV10, shifted by a fit to the scale of the DFT code's r²SCAN, and partly on structures that a learned potential relaxed, and DFT didn't. The nearest are in space groups Fddd, Pnma and Cmc2_1, and are estimated to lie about 10, 50 and 50 meV per atom higher.", "No moments survive from a start with parallel spins.", "The band gap is direct, at Γ. The conduction bands are as low at the zone-boundary point k = (0, 0, 0.5), to within 0.01 eV. Here k is in the reciprocal axes of the conventional cell."]}, "run_times": {"relaxation_and_ground_state": ["r²SCAN single point, 2 runs (12 atoms): 19 s (36 k-points, spin-polarised) and 20 s (180 k-points) on 4 vCPUs (Intel Xeon).", "r²SCAN relaxation (12 atoms, 36 k-points, 5 steps): 24 s on 4 vCPUs (Intel Xeon Platinum 8124M).", "r²SCAN single point with band energies, 2 runs (12 atoms, 45 k-points): 11 s (bands at 21 k-points) and 42 s (bands at 97 k-points) on 4 vCPUs (Intel Xeon).", "Together these used 7.7 vCPU-minutes."]}}